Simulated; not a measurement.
{"formula": "ZrF4·3H2O", "space_group": "P2_1/c", "property": "electric field gradients and quadrupole couplings", "method": {"name": "r²SCAN+rVV10", "program": "dft", "known_error": "In our tests on 74 crystals, 83 quadrupole couplings of various elements lay typically 10% from the measured ones, and within 25% four times in five, though small ones can be far off."}, "notes": ["The gradients are for atoms at rest. Vzz is the tensor's principal value of largest size. A coupling is the size of eQVzz/h, for the isotope's tabulated quadrupole moment Q (Stone, IAEA, INDC(NDS)-0833, 2021). A site's number counts its element's sites in the structure's order.", "Our tests had no ²H. Where water or a CH₃, NH₃ or NH₄ group turns, a measured coupling is an average, and can be far smaller.", "The remaining notes are on the crystal's structure and ground state.", "The gap in r²SCAN+rVV10 is typically 20 to 30% too narrow, by our tests."], "caution": "Some of these results are doubtful; see the notes after them.", "values": {"sites": {"Zr": {"Vzz_1e21_V_per_m2": 7.28, "asymmetry": 0.96, "isotope": "91Zr", "quadrupole_coupling_size_MHz": 31.0, "highest_NQR_line_MHz": 8.25}, "O1": {"Vzz_1e21_V_per_m2": -12.4, "asymmetry": 0.91, "Vzz_axis": "at 90° to the line to its nearest atom, an H", "isotope": "17O", "quadrupole_coupling_size_MHz": 7.65, "highest_NQR_line_MHz": 2.05}, "O2": {"Vzz_1e21_V_per_m2": -13.4, "asymmetry": 0.59, "Vzz_axis": "at 88° to the line to its nearest atom, an H", "isotope": "17O", "quadrupole_coupling_size_MHz": 8.31, "highest_NQR_line_MHz": 2.35}, "O3": {"Vzz_1e21_V_per_m2": -13.0, "asymmetry": 0.62, "Vzz_axis": "at 84° to the line to its nearest atom, an H", "isotope": "17O", "quadrupole_coupling_size_MHz": 8.03, "highest_NQR_line_MHz": 2.26}, "H1": {"Vzz_1e21_V_per_m2": 3.39, "asymmetry": 0.12, "isotope": "2H", "quadrupole_coupling_size_MHz": 0.234, "highest_NQR_line_MHz": 0.183}, "H2": {"Vzz_1e21_V_per_m2": 3.28, "asymmetry": 0.13, "isotope": "2H", "quadrupole_coupling_size_MHz": 0.226, "highest_NQR_line_MHz": 0.177}, "H3": {"Vzz_1e21_V_per_m2": 3.08, "asymmetry": 0.13, "isotope": "2H", "quadrupole_coupling_size_MHz": 0.213, "highest_NQR_line_MHz": 0.167}, "H4": {"Vzz_1e21_V_per_m2": 3.17, "asymmetry": 0.15, "isotope": "2H", "quadrupole_coupling_size_MHz": 0.219, "highest_NQR_line_MHz": 0.172}, "H5": {"Vzz_1e21_V_per_m2": 3.01, "asymmetry": 0.15, "isotope": "2H", "quadrupole_coupling_size_MHz": 0.208, "highest_NQR_line_MHz": 0.164}, "H6": {"Vzz_1e21_V_per_m2": 3.96, "asymmetry": 0.08, "isotope": "2H", "quadrupole_coupling_size_MHz": 0.274, "highest_NQR_line_MHz": 0.211}, "F1": {"Vzz_1e21_V_per_m2": 5.93, "asymmetry": 0.74}, "F2": {"Vzz_1e21_V_per_m2": 5.67, "asymmetry": 0.94}, "F3": {"Vzz_1e21_V_per_m2": 6.6, "asymmetry": 0.09}, "F4": {"Vzz_1e21_V_per_m2": -5.75, "asymmetry": 1.0}}}, "structure": {"cell": {"a": 6.767, "b": 10.172, "c": 7.671, "beta": 104.35}, "sites": [["Zr", "4e", 0.2408, 0.0419, 0.4635], ["O", "4e", 0.2632, 0.6321, 0.443], ["O", "4e", 0.2484, 0.6298, 0.7898], ["O", "4e", 0.2916, 0.245, 0.9911], ["H", "4e", 0.1171, 0.6178, 0.3907], ["H", "4e", 0.2322, 0.1951, 0.0754], ["H", "4e", 0.2697, 0.628, 0.6671], ["H", "4e", 0.2832, 0.1898, 0.8839], ["H", "4e", 0.2718, 0.7192, 0.8417], ["H", "4e", 0.3266, 0.5663, 0.3829], ["F", "4e", 0.0646, 0.6079, 0.0467], ["F", "4e", 0.1318, 0.1062, 0.2037], ["F", "4e", 0.2732, 0.087, 0.7281], ["F", "4e", 0.4833, 0.58, 0.1131]], "relaxed_in": "r²SCAN+rVV10", "starting_structure": "a calculated one from the Materials Project"}, "ground_state": {"method": "r²SCAN+rVV10", "program": "dft", "energy_above_hull_meV_per_atom": 0, "magnetic_order": "none"}, "notes_on_the_results": {"notes": ["By Löwdin's projections, O1's p orbital along the axis of Vzz holds 1.88 electrons, and the two across it 1.57 each on average; O2's p orbital along the axis of Vzz holds 1.92 electrons, and the two across it 1.57 each on average; O3's p orbital along the axis of Vzz holds 1.91 electrons, and the two across it 1.57 each on average. These counts move charge from anions to cations, so they compare only between sites with like neighbours, and to about 0.03 electron. In our tests such counts followed large changes of a gradient, but not always those of about 10%.", "Where the asymmetry is near 1, Vzz's sign and axis say little."]}, "run_times": {"this_property": ["r²SCAN+rVV10 single point with electric field gradients (56 atoms, 90 k-points): 23 s on 16 vCPUs (AMD EPYC).", "r²SCAN+rVV10 single point (56 atoms, 90 k-points): 19 s on 16 vCPUs (AMD EPYC).", "Together these used 11 vCPU-minutes."]}}